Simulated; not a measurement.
{"material": "amorphous SiO₂/largely crystalline HfO₂ with an oxide layer of 75% Al and 25% Ac", "family": "dipole layers between amorphous silica and largely crystalline hafnia", "design": {"dopant": "Ac", "codopant": "Al", "share": 75}, "added_cations_1e14_per_cm2": {"Ac": 1.81, "Al": 5.44}, "method": "Learned potentials made this structure. NEP89 quenched the two films, and PET-MAD relaxed them, and then, with every mass set to 25 u, melted the middle of the stack at 5000 K, held it at 3200 K for 4.5 ps, cooled it to 1400 K in 9 ps and then to 100 K, and relaxed it. r²SCAN at 500 eV (PAW, Γ point, dipole correction) then relaxed it for up to 12 steps, towards 0.12 eV/Å. Atoms tagged 0 stayed where the potentials put them, and those tagged 2 moved as one body. The undoped stacks' and crystalline oxides' values were calculated beforehand in the DFT code, with the same PAW files. A threshold shift is the vacuum step of a blank, which is the same stack with a layer of HfO₂, less this stack's.", "check_against_measurements": "This method missed its check: for six elements, differences between mean shifts were 0.32 V off, where 0.25 was allowed and predicting no change gives 0.44. That supports a large change's direction, and not its size. The other quantities are unchecked. No measured shift was compared for Ac. Measured with Al alone, in other stacks: +40 mV for each 10¹⁴/cm² (Suarez-Segovia et al., IEEE Electron Device Letters), and +0.12 V for 0.56 nm of its oxide (Zheng et al., IEEE Transactions on Electron Devices, 2022).", "limits": "There is no silicon channel, gate metal or fixed charge, and the layer was put at the interface by hand. The potentials have no explicit long-range electrostatics. PET-MAD's energies favour large dipoles more than r²SCAN's do, so it probably exaggerates differences between layers. The slab's free faces can set its gap. The melt's height is fixed by an assumed volume for each oxide, which the added thickness mostly repeats.", "note": "This is one small glass. Its step scatters from glass to glass by 0.6 to 1.2 V, depending on the layer, so only the mean of many is a prediction. A state's shares are as the DFT code divides it among the atoms, and another division would give other shares.", "zero_of_the_shifts": "The blank only adds HfO₂ to HfO₂, which should shift nothing, yet its vacuum step lies 0.26 ± 0.05 V from that of the stack with no layer, for an unknown cause. So the zero of these shifts is unsure by about that much, and those from the blank were mostly more negative than the measured ones. This layer's mean shift is negative from the blank and positive from the stack with no layer, so the calculation doesn't show which way it moves a threshold.", "threshold_shift_of_all_cells_V": {"mean": -0.082, "standard_error": 0.082, "cells": 128, "mean_from_the_stack_with_no_layer": 0.183}, "r2SCAN": {"vacuum_step_hafnia_less_silica_eV": -1.862, "slab_gap_eV": 3.992, "highest_filled_state_shares": {"O": 0.95, "Si": 0.0, "Hf": 0.01, "Ac": 0.02, "Al": 0.02}, "lowest_empty_state_shares": {"O": 0.39, "Si": 0.0, "Hf": 0.61, "Ac": 0.0, "Al": 0.0}, "threshold_shift_V": 0.218, "largest_force_left_eV_per_angstrom": 0.091, "dopants": {"Ac": {"effective_coordination_number": 5.45, "oxygen_bond_angstrom": 2.528, "share_of_its_oxygens_on_Si": 0.46, "share_of_its_oxygens_on_Hf": 0.54}, "Al": {"effective_coordination_number": 4.18, "oxygen_bond_angstrom": 1.8, "share_of_its_oxygens_on_Si": 0.26, "share_of_its_oxygens_on_Hf": 0.83}}, "Si_O_Si_bridges": 44, "oxygens_on_one_Si": 9, "O_O_bonds": 0}, "structure_from_the_learned_potentials": {"cell_angstrom": [10.5, 10.5, 29.0], "elements": "O O O O O O Si Si Si O O O Si O Si Si Si Si O O O O O Si O O O Si O O Si O O O Si O O O Si O O Si O O O O O Si Si O Si O O O O O Si O O Si O Si O Si Si Si O O Si O O O O Hf Hf O Hf Hf O O Hf O O O Hf O O O O O O O Hf O Hf O O O O O Hf Hf O O O Hf Hf Hf O Hf O Hf O O O Hf O Hf O O O O O Hf O O O O O Hf O O Hf O Hf O O O Hf O O Hf Hf O Ac Al Al O O O O Ac O O O Al Al Al O O O O O Al", "tags": "11001100000011010001100001110101101101101100000100001011100001010101011112222112122221212122212121222122211211112112121221211112221211111111221211111111111111111111", "positions_angstrom": [[7.381, 4.216, 12.595], [2.949, 4.506, 10.055], [2.245, 6.961, 6.043], [9.739, 0.756, 5.257], [9.205, 9.386, 11.936], [7.678, 9.832, 9.725], [4.377, 3.445, 6.825], [8.325, 4.834, 6.605], [2.793, 5.748, 6.972], [3.972, 4.904, 6.193], [1.731, 2.239, 8.895], [9.006, 8.667, 5.584], [4.937, 1.425, 11.501], [7.382, 9.276, 13.751], [6.05, 4.673, 8.833], [8.877, 9.83, 13.481], [5.438, 9.182, 6.661], [8.047, 7.608, 6.382], [8.058, 1.578, 7.028], [3.553, 2.094, 10.953], [2.949, 6.983, 10.835], [2.16, 9.079, 7.794], [0.265, 2.458, 6.833], [9.608, 6.411, 8.616], [4.755, 3.789, 8.385], [7.177, 4.183, 9.853], [4.963, 8.387, 13.514], [8.994, 9.033, 10.356], [3.973, 8.956, 5.986], [8.291, 6.074, 14.31], [6.451, 1.424, 6.905], [6.736, 2.31, 15.01], [1.089, 3.237, 11.228], [10.213, 9.863, 7.464], [7.441, 3.372, 11.197], [9.012, 2.98, 11.021], [1.187, 9.284, 5.386], [5.287, 5.834, 9.718], [5.371, 1.436, 14.658], [9.506, 5.06, 7.718], [9.107, 7.406, 10.259], [10.217, 4.076, 11.065], [5.422, 9.258, 8.304], [1.712, 4.614, 7.444], [3.032, 2.526, 6.711], [6.487, 8.022, 6.255], [5.645, 2.652, 6.193], [3.639, 5.984, 9.794], [9.346, 2.083, 6.167], [3.34, 6.514, 8.284], [2.411, 8.58, 6.258], [6.914, 4.845, 7.452], [3.039, 5.661, 16.853], [8.411, 7.38, 7.991], [0.094, 9.428, 9.877], [9.902, 9.05, 14.454], [2.386, 3.004, 10.251], [0.404, 7.352, 8.387], [8.251, 6.157, 5.668], [1.647, 2.975, 7.466], [6.047, 0.08, 6.102], [6.019, 9.012, 14.53], [5.942, 1.275, 8.438], [8.607, 4.736, 13.498], [10.173, 9.781, 5.843], [6.127, 10.336, 9.308], [8.738, 3.546, 5.684], [5.253, 0.057, 10.67], [0.667, 8.96, 8.408], [2.938, 5.996, 13.717], [5.533, 10.419, 15.262], [6.306, 2.264, 11.279], [4.235, 6.408, 18.911], [2.036, 4.42, 22.211], [9.033, 4.414, 22.217], [0.284, 0.278, 21.919], [0.289, 7.003, 23.312], [7.467, 8.396, 19.571], [5.65, 1.41, 20.086], [7.287, 5.529, 21.932], [9.45, 0.308, 18.145], [7.287, 0.28, 21.926], [5.538, 5.86, 23.743], [0.268, 3.0, 21.728], [3.785, 1.75, 23.312], [5.868, 5.474, 16.074], [2.034, 0.61, 23.729], [0.67, 1.467, 18.595], [5.533, 3.048, 23.696], [1.993, 9.308, 20.083], [2.044, 8.303, 23.675], [3.803, 8.252, 21.724], [0.28, 1.752, 23.311], [1.906, 8.488, 13.506], [3.794, 7.005, 23.311], [4.367, 2.337, 15.564], [9.04, 8.301, 23.689], [8.647, 6.026, 16.898], [2.04, 5.864, 23.735], [2.028, 3.05, 23.678], [5.54, 9.665, 22.207], [0.296, 8.125, 19.504], [9.036, 0.605, 23.737], [3.789, 0.28, 21.917], [5.544, 8.302, 23.687], [7.168, 2.848, 19.587], [5.444, 0.164, 18.452], [5.539, 4.414, 22.22], [3.654, 1.125, 18.454], [5.679, 3.538, 16.774], [2.157, 4.0, 19.826], [4.651, 7.05, 16.959], [5.531, 0.605, 23.735], [1.381, 4.061, 15.338], [3.29, 7.849, 15.645], [7.283, 1.751, 23.319], [5.519, 4.021, 20.172], [9.035, 9.664, 22.21], [6.342, 7.941, 15.758], [9.042, 5.858, 23.741], [3.793, 3.001, 21.731], [6.75, 6.944, 18.452], [3.791, 5.527, 21.927], [4.037, 2.676, 19.712], [7.428, 9.918, 18.221], [5.517, 9.229, 20.078], [8.888, 1.793, 19.491], [9.027, 3.048, 23.695], [7.281, 2.998, 21.734], [2.038, 9.669, 22.204], [9.081, 6.985, 19.471], [0.286, 5.526, 21.926], [3.593, 8.169, 19.657], [4.057, 3.746, 17.978], [0.048, 3.106, 19.522], [8.85, 4.335, 19.993], [6.337, 1.905, 17.772], [9.216, 9.519, 20.053], [1.133, 8.762, 15.391], [4.356, 8.879, 17.908], [0.283, 8.251, 21.726], [7.292, 7.005, 23.318], [10.187, 4.928, 16.083], [7.293, 8.25, 21.729], [2.088, 2.024, 16.604], [7.35, 6.446, 15.766], [2.807, 5.335, 18.618], [7.2, 4.201, 18.048], [0.163, 4.174, 17.828], [10.31, 5.287, 9.996], [1.74, 0.032, 15.668], [0.868, 7.151, 11.804], [9.05, 3.678, 14.719], [0.736, 6.57, 15.606], [8.867, 0.922, 13.675], [8.104, 5.689, 18.614], [8.501, 1.937, 15.018], [3.443, 7.669, 13.864], [4.865, 1.278, 13.123], [9.211, 1.35, 16.489], [0.087, 9.103, 17.735], [1.826, 6.804, 19.229], [9.934, 4.924, 12.52], [2.26, 5.614, 15.265]]}, "structure_after_r2SCAN": {"cell_angstrom": [10.5, 10.5, 29.0], "elements": "O O O O O O Si Si Si O O O Si O Si Si Si Si O O O O O Si O O O Si O O Si O O O Si O O O Si O O Si O O O O O Si Si O Si O O O O O Si O O Si O Si O Si Si Si O O Si O O O O Hf Hf O Hf Hf O O Hf O O O Hf O O O O O O O Hf O Hf O O O O O Hf Hf O O O Hf Hf Hf O Hf O Hf O O O Hf O Hf O O O O O Hf O O O O O Hf O O Hf O Hf O O O Hf O O Hf Hf O Ac Al Al O O O O Ac O O O Al Al Al O O O O O Al", "tags": "11001100000011010001100001110101101101101100000100001011100001010101011112222112122221212122212121222122211211112112121221211112221211111111221211111111111111111111", "positions_angstrom": [[7.303, 4.099, 12.483], [2.953, 4.533, 10.06], [2.245, 6.961, 6.043], [9.739, 0.756, 5.257], [9.126, 9.306, 11.907], [7.673, 9.831, 9.692], [4.377, 3.445, 6.825], [8.325, 4.834, 6.605], [2.793, 5.748, 6.972], [3.972, 4.904, 6.193], [1.731, 2.239, 8.895], [9.006, 8.667, 5.584], [4.909, 1.353, 11.421], [7.187, 9.337, 13.61], [6.05, 4.673, 8.833], [8.717, 9.823, 13.4], [5.438, 9.182, 6.661], [8.047, 7.608, 6.382], [8.058, 1.578, 7.028], [3.566, 2.101, 10.898], [3.029, 7.034, 10.824], [2.16, 9.079, 7.794], [0.265, 2.458, 6.833], [9.608, 6.411, 8.616], [4.755, 3.789, 8.385], [7.157, 4.081, 9.805], [4.767, 8.425, 13.372], [8.962, 8.996, 10.322], [3.973, 8.956, 5.986], [8.12, 6.049, 14.112], [6.451, 1.424, 6.905], [6.573, 2.239, 14.884], [1.095, 3.233, 11.219], [10.213, 9.863, 7.464], [7.439, 3.233, 11.113], [9.02, 2.888, 10.934], [1.187, 9.284, 5.386], [5.319, 5.836, 9.718], [5.222, 1.35, 14.556], [9.506, 5.06, 7.718], [9.084, 7.364, 10.213], [10.194, 4.018, 11.017], [5.422, 9.258, 8.304], [1.712, 4.614, 7.444], [3.032, 2.526, 6.711], [6.487, 8.022, 6.255], [5.645, 2.652, 6.193], [3.674, 6.007, 9.797], [9.346, 2.083, 6.167], [3.34, 6.514, 8.284], [2.411, 8.58, 6.258], [6.914, 4.845, 7.452], [2.905, 5.544, 16.612], [8.411, 7.38, 7.991], [0.061, 9.413, 9.866], [9.655, 9.071, 14.468], [2.392, 3.026, 10.239], [0.404, 7.352, 8.387], [8.251, 6.157, 5.668], [1.647, 2.975, 7.466], [6.047, 0.08, 6.102], [5.847, 8.982, 14.392], [5.942, 1.275, 8.438], [8.495, 4.691, 13.37], [10.173, 9.781, 5.843], [6.124, 10.328, 9.292], [8.738, 3.546, 5.684], [5.185, -0.022, 10.611], [0.667, 8.96, 8.408], [2.677, 6.042, 13.488], [5.369, 10.353, 15.221], [6.331, 2.104, 11.215], [4.027, 6.292, 18.71], [1.829, 4.276, 21.986], [8.826, 4.27, 21.992], [0.077, 0.134, 21.694], [0.082, 6.859, 23.087], [7.257, 8.298, 19.341], [5.455, 1.278, 19.872], [7.08, 5.385, 21.707], [9.263, 0.198, 17.947], [7.08, 0.136, 21.701], [5.331, 5.716, 23.518], [0.061, 2.856, 21.503], [3.578, 1.606, 23.087], [5.707, 5.39, 15.851], [1.827, 0.466, 23.504], [0.472, 1.345, 18.42], [5.326, 2.904, 23.471], [1.778, 9.161, 19.869], [1.837, 8.159, 23.45], [3.596, 8.108, 21.498], [0.073, 1.608, 23.086], [1.694, 8.524, 13.413], [3.587, 6.862, 23.086], [4.178, 2.273, 15.381], [8.833, 8.157, 23.464], [8.46, 5.916, 16.707], [1.833, 5.72, 23.51], [1.821, 2.906, 23.453], [5.332, 9.521, 21.982], [0.099, 7.988, 19.279], [8.829, 0.461, 23.512], [3.582, 0.136, 21.692], [5.337, 8.158, 23.462], [6.957, 2.726, 19.362], [5.23, 0.059, 18.219], [5.332, 4.27, 21.995], [3.442, 1.006, 18.255], [5.459, 3.48, 16.576], [1.965, 3.896, 19.653], [4.482, 6.945, 16.751], [5.324, 0.461, 23.51], [1.185, 4.05, 15.074], [3.131, 7.757, 15.476], [7.076, 1.608, 23.094], [5.316, 3.896, 19.949], [8.828, 9.52, 21.985], [6.182, 7.863, 15.564], [8.835, 5.714, 23.516], [3.586, 2.857, 21.506], [6.532, 6.846, 18.228], [3.584, 5.383, 21.702], [3.834, 2.547, 19.497], [7.226, 9.823, 18.008], [5.309, 9.111, 19.857], [8.679, 1.677, 19.281], [8.82, 2.904, 23.47], [7.074, 2.854, 21.509], [1.83, 9.525, 21.978], [8.86, 6.874, 19.255], [0.078, 5.382, 21.701], [3.393, 8.043, 19.43], [3.813, 3.642, 17.788], [-0.153, 2.978, 19.319], [8.649, 4.219, 19.769], [6.083, 1.84, 17.578], [9.021, 9.398, 19.833], [0.913, 8.707, 15.3], [4.162, 8.765, 17.704], [0.076, 8.107, 21.501], [7.084, 6.861, 23.093], [10.056, 4.873, 15.939], [7.086, 8.106, 21.504], [1.872, 1.994, 16.406], [7.186, 6.377, 15.568], [2.623, 5.197, 18.384], [6.984, 4.109, 17.846], [0.072, 4.048, 17.632], [10.306, 5.244, 9.968], [1.619, -0.075, 15.61], [0.844, 7.102, 11.665], [8.876, 3.645, 14.618], [0.573, 6.534, 15.51], [8.739, 0.928, 13.513], [7.884, 5.588, 18.403], [8.336, 1.909, 14.868], [3.243, 7.703, 13.692], [4.786, 1.15, 13.022], [9.031, 1.284, 16.327], [-0.116, 8.976, 17.522], [1.607, 6.669, 18.954], [9.85, 4.856, 12.45], [2.076, 5.594, 15.047]]}, "run_times": ["melt and quench of 2 cells with the learned potential PET-MAD, 64 runs (164 atoms): 2,962 to 7,570 s each on 4 vCPUs (AMD EPYC).", "r²SCAN relaxation, 128 runs (164 atoms): 256 to 1,338 s each on 16 vCPUs (AMD EPYC, Intel Xeon).", "HSE06 single point, 4 runs (164 atoms): 573 to 1,251 s each on 16 vCPUs (AMD EPYC, Intel Xeon)."]}